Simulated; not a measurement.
{"formula": "NbS2Cl2", "space_group": "C2/m", "property": "electronic permittivity and Born charges", "method": {"name": "HSE06 perturbation theory, with the ions held, on the structure from r²SCAN+rVV10", "program": "dft", "known_error": "In our tests of HSE06 on 19 crystals without moments, the electronic permittivity was typically 2% from the measured one, and at worst 35% too low."}, "notes": ["The indices and the reflectance, at normal incidence, hold well below the gap and above the vibrations, and the polarisability is by Clausius and Mossotti's relation. A single permittivity is a mean over directions, and the single index and the reflectance follow from the mean electronic permittivity. The principal indices are listed lowest first, and the birefringence is their spread.", "Tensors have x along a and y in the plane of a and b, and a Born tensor is that of the atom at its site's listed position, with a row for each direction of the field. An element's sites are numbered in the structure's order.", "The structure's stability wasn't tested in HSE06.", "The remaining notes are on the crystal's structure and ground state.", "The gap in r²SCAN+rVV10 is typically 20 to 30% too narrow, by our tests."], "structure": {"cell": {"a": 6.258, "b": 11.107, "c": 6.666, "beta": 110.84}, "sites": [["Nb", "4g", 0, 0.129, 0], ["S", "4i", 0.1513, 0, 0.326], ["S", "4i", 0.3448, 0, 0.1413], ["Cl", "8j", 0.2235, 0.2075, 0.769]], "relaxed_in": "r²SCAN+rVV10", "starting_structure": "a measured one from the Crystallography Open Database"}, "values": {"electronic_permittivity": 4.93, "refractive_index": 2.22, "principal_refractive_indices": [1.995, 2.246, 2.4], "birefringence": 0.406, "reflectance_below_the_gap": 0.144, "electronic_polarisability_Å3_per_formula_unit": 14.7, "electronic_permittivity_tensor": [[5.04, 0, 0.01], [0, 5.76, 0], [0.01, 0, 3.98]], "born_charges_e": [{"site": "Nb", "mean": 2.38, "tensor": [[2.97, 0, 0.04], [0, 2.83, 0], [0.04, 0, 1.33]]}, {"site": "S1", "mean": -0.1, "tensor": [[0.07, 0, -0.28], [0, -0.07, 0], [0.2, 0, -0.31]]}, {"site": "S2", "mean": -0.12, "tensor": [[-0.37, 0, -0.05], [0, -0.03, 0], [-0.52, 0, 0.04]]}, {"site": "Cl", "mean": -1.08, "tensor": [[-1.33, -0.83, 0.14], [-0.94, -1.37, -0.23], [0.14, -0.1, -0.53]]}]}, "ground_state": {"method": "r²SCAN+rVV10", "program": "dft", "energy_above_hull_meV_per_atom": 0, "magnetic_order": "none"}, "notes_on_the_results": {"notes": ["Light that passes straight through the layers has indices of 2.246 and 2.400, which differ by 0.155."]}, "run_times": {"this_property": ["HSE06 single point (10 atoms, 3×3×3 k-mesh): 10 s on 16 vCPUs (AMD EPYC).", "HSE06 DFPT permittivity and Born charges with their ground state (10 atoms, 3×3×3 k-mesh, further k-points of its own for the field's response): 51 s on 16 vCPUs (AMD EPYC).", "Together these used 16 vCPU-minutes."]}}